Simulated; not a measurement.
{"fragment": "SiH3F", "formula": "SiH3F", "face": "Mo₅Si₃(110)", "about": "Part of a network of reactions for the thermal atomic layer deposition of Mo5Si3 on itself. The slab was cut from the crystal at rev-vdW-DF2's lattice (a = 9.661, c = 4.905 Å), and is 6.8 Å thick, with its lowest 39% of atoms held and Si outermost. In rev-vdW-DF2 it had the lowest surface energy of 18 endings of 3 low-index faces that aren't polar, each in its smallest cell, at chemical potentials midway between those of the film's equilibria with its two neighbouring solids. In rev-vdW-DF2's tests of this slab with Cl, CO and an adatom, a finer k-mesh than the energies' moved an energy of adsorption by up to 0.01 eV (0.7%), a wider cell (where the site was the same) by 0.010 eV (0.5%), and more held layers by 0.11 eV (5.8%), where the percentages are of those energies' mean size.", "method": "Plane-wave PAW DFT. rev-vdW-DF2 made the structures and vibrations, from starts that learned potentials proposed, and r²SCAN+rVV10, optB88-vdW and RPBE are single points on those structures. optB88-vdW is close kin to rev-vdW-DF2, so their agreement shows little, and RPBE has no dispersion, so it binds large fragments too weakly. A star marks what is adsorbed. Each fragment is alone in its cell on a clean face, where a film that grows is crowded and rough. Energies are electronic, with no zero-point energy unless they say so. The slab is Mo30Si24, with its lowest 21 atoms held, in a cell of 1.01 nm² by 22.5 Å, with a dipole correction. Its k-mesh is 2×2 shifted for structures and 3×3 for energies, which are extrapolated from a Gaussian smearing of 0.2 eV. Each energy had a search for lower electronic states. rev-vdW-DF2's also tested for a magnet, and the other methods have spin only where it found one. Free molecules and solids were relaxed in rev-vdW-DF2 too, in cells and meshes of their own, and each method has one cutoff for them and the slab. Atoms count as bonded within 1.22 times the sum of their covalent radii plus 0.1 Å, and hollows of different stacking aren't told apart. Wavenumbers are with the slab held still, so by the reduced mass the stretch of a bond to one of its atoms is too low, by up to about half where that atom is much the lighter.", "search": "The learned potential PET-MAD relaxed 40 starts, which were made by bringing the free molecule down onto the face, and as that could put its centre on the slab, 24 more that were docked. It then tried 16 changes to the lowest. Another learned potential relaxed 96 more starts. DFT relaxed 2 of the proposed structures.", "known_errors": ["Against 9 binding energies of H, O and small molecules on Ru, Rh and Ir, derived from measurements, the mean absolute error was 0.33 eV (29% of the mean size) in rev-vdW-DF2, 0.49 (43%) in r²SCAN+rVV10, 0.33 (29%) in optB88-vdW and 0.29 (25%) in RPBE. In rev-vdW-DF2, all of them were too strong. RPBE's error is mostly that of NH₃ and two alkanes, which it binds too weakly or not at all. In rev-vdW-DF2, 7 differences between them of over 0.2 eV (0.61 on average) were 25% off, and 100% had the right sign. So rev-vdW-DF2 missed our pass mark (0.2 eV and 25%, with differences under 50% off and 85% right in sign). Trends between faces are barely tested. No measured case had a halogen, a precursor or a large ligand, or was on Mo or a compound.", "A random 75 early fragments were searched again, about three times as hard and from another seed. In rev-vdW-DF2 that found a state over 0.1 eV lower (3% of a mean formation energy) in 6 of them, by at most 0.8 eV. The larger ones among them had had about 50 to 65 starts on PET-MAD, where later ones have 112."], "first_starts_that_became_something_else_on_PET-MAD": {"SiH2F* + H*": 19}, "adsorption_energy_eV": {"reaction": "SiH3F(g) → SiH3F*", "rev-vdW-DF2": -1.25, "r²SCAN+rVV10": -1.41, "optB88-vdW": -1.13, "RPBE": -0.63, "range": "0.78 eV, 71% of their mean size (0.28 eV without RPBE)", "signs": "agree"}, "formation_energy_eV": {"reaction": "HF(g) + SiH4(g) → SiH3F* + H2(g)", "rev-vdW-DF2": -2.35, "r²SCAN+rVV10": -2.56, "optB88-vdW": -2.29, "RPBE": -1.61, "range": "0.95 eV, 43% of their mean size (0.27 eV without RPBE)", "signs": "agree"}, "desorption": {"about": "Whole, by detailed balance with an ideal gas, assuming that every collision sticks with no barrier, on 15 sites a nm². It may react sooner. The adsorbate's atoms vibrate harmonically on a rigid slab, with imaginary modes and those under 50 cm⁻¹ raised to that, which understates the entropy of what is loosely bound.", "°C": [200, 300, 400], "rev-vdW-DF2_zero_point_change_on_adsorbing_eV": 0.0, "free_energy_of_adsorption_at_10_Pa_eV": {"rev-vdW-DF2": [-0.05, 0.2, 0.44], "r²SCAN+rVV10": [-0.21, 0.04, 0.28], "optB88-vdW": [0.07, 0.32, 0.56], "RPBE": [0.57, 0.82, 1.06]}, "log10_rate_constant_per_s": {"rev-vdW-DF2": [3.5, 5.8, 7.3], "r²SCAN+rVV10": [1.8, 4.3, 6.1], "optB88-vdW": [4.8, 6.8, 8.2], "RPBE": [10.1, 11.2, 11.9], "range": [8.3, 6.9, 5.8], "range_without_RPBE": [3.0, 2.5, 2.1]}}, "in_rev-vdW-DF2": {"bonded": "Si to 2 Mo; H to 1 Mo (×2)", "bonds_to_the_slab_Å": {"Si2–Mo(s)": [2.52, 2.57], "H3–Mo(s)": [1.77], "H4–Mo(s)": [1.8]}, "own_bonds_Å": {"F1–Si2": 1.62, "Si2–H3": 1.73, "Si2–H4": 1.67, "Si2–H5": 1.49}, "bader_charge_e": -0.37, "bader_charges_e": {"F1": -0.86, "Si2": 2.1, "H3": -0.45, "H4": -0.53, "H5": -0.64}, "work_function_eV": {"clean": 4.92, "with_it": 4.99}, "d_band_centre_of_the_bonded_atoms_when_clean_eV": -0.32, "largest_move_of_a_slab_atom_Å": 0.22, "wavenumbers_cm-1": "56 81 181 213 305 474 484 672 801 810 964 1227 1590 1666 2149", "poses_and_their_eV_above_it_on_the_structures_mesh": [["Si to 2 Mo; H to 1 Mo (×2)", 0.0], ["Si to 1 Mo; H to 1 Mo", 0.68]], "structure_Å": "F1 0.00 0.00 2.29; Si2 0.76 -1.04 1.31; H3 -0.76 -1.75 0.88; H4 2.13 -0.16 0.93; H5 1.45 -1.99 2.23; Mo(s) 1.72 0.06 -0.81; Mo(s) -0.25 -1.96 -0.80"}, "run_times": ["a search for a fragment's poses with the learned potential PET-MAD (59 atoms): 238 s on 16 vCPUs (Intel Xeon).", "relaxations with a learned potential, and not DFT (59 atoms): 7 s on one shared H100.", "rev-vdW-DF2 relaxation of a slab, 3 runs (54 to 59 atoms): 20 to 123 s each on 16 vCPUs (AMD EPYC, Intel Xeon).", "rev-vdW-DF2 single point on a slab, with a search for lower electronic states, 3 runs (54 to 59 atoms): 14 to 649 s each on 16 vCPUs (AMD EPYC, Intel Xeon).", "r²SCAN+rVV10 single point on a slab, with a search for lower electronic states, 2 runs (54 to 59 atoms): 105 to 227 s each on 16 vCPUs (Intel Xeon).", "optB88-vdW single point on a slab, with a search for lower electronic states, 2 runs (54 to 59 atoms): 19 to 67 s each on 16 vCPUs (AMD EPYC, Intel Xeon).", "RPBE single point on a slab, with a search for lower electronic states, 2 runs (54 to 59 atoms): 16 to 33 s each on 16 vCPUs (AMD EPYC, Intel Xeon).", "rev-vdW-DF2 force constants of an adsorbate by finite differences in the DFT code (59 atoms): 248 s on 16 vCPUs (AMD EPYC)."]}